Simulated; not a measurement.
{"formula": "GeO2", "space_group": "P4_2/mnm", "property": "lattice thermal conductivity", "of": {"temperature_K": 300}, "method": {"name": "the phonons' Boltzmann equation with three-phonon, four-phonon and isotope scattering, and wave-like tunnelling between branches, on forces from r²SCAN", "program": "The DFT code, phono3py 4.13 and FourPhonon 1.3, with our own scripts for the force constants", "known_error": "In our test of r²SCAN near 300 K on 44 crystals that are bonded in three dimensions, it lay typically 13% above single crystals' measured values and 50% above polycrystals', and one in ten was off by a factor of 2."}, "notes": ["The conductivity is a mean over directions, for the perfect lattice as it is at 0 K, whether or not that survives to this temperature.", "The force constants were fitted to the forces in 108 randomly displaced supercells, with Born charges found by perturbation theory with r²SCAN.", "The strongest bonds set the cubic forces' share, which says little of a loosely held atom.", "The carriers' medians are weighted by the heat that each mode carries, and that of the free path needn't be the product of the other two. These medians follow whichever modes still carry the heat, so more scattering can raise them.", "Branches are counted from the lowest at each wavevector.", "The phonons' mesh has 2,057 wavevectors, and a listed mode's share of the heat is that of all its equivalent wavevectors together. The modes nearest Γ also stand for the longer waves that the mesh misses, so their shares, and those of the lowest frequencies, depend on the mesh.", "Tunnelling between branches is in the conductivity, and is left out of the shares of the heat and of the medians. Tunnelling isn't calculated again for any figure in grains, with one isotope or without four-phonon scattering.", "The grains' walls are taken to scatter every phonon.", "Wavevectors q are in the reciprocal axes of the conventional cell.", "The remaining notes are on the crystal's structure and ground state.", "The gap in r²SCAN is typically 20 to 30% too narrow, by our tests."], "values": {"conductivity_W_per_m_K": 47, "conductivity_by_axis_W_per_m_K": {"a": 39, "b": 39, "c": 62}, "isotopically_pure_conductivity_W_per_m_K": 49, "conductivity_in_100_nm_grains_W_per_m_K": 26, "lattice_thermal_diffusivity_mm2_per_s": 16, "isochoric_heat_capacity_MJ_per_m3_K": 3.01, "heat_carriers": {"median_free_path_nm": 62, "median_speed_km_per_s": 4.9, "median_lifetime_ps": 12, "percent_of_heat_capacity_that_carries_half_the_heat": 2.1}, "frequency_below_which_heat_is_carried_cm-1": {"50%": 133, "90%": 318}, "percent_of_heat_by_frequency_cm-1": {"0 to 50": 13, "50 to 100": 24, "100 to 150": 19, "150 to 200": 14, "200 to 250": 11, "250 to 300": 6, "300 to 350": 5, "350 to 400": 4, "over 400": 4}, "percent_of_heat_by_branch": {"1": 30, "2": 19, "3": 25, "4": 8, "5": 6, "6": 3, "7 to 18": 9}, "modes_that_carry_the_most_heat": [{"branch": 3, "at": "q = (1/11, 0, 1/17)", "equivalent_wavevectors": 8, "frequency_cm-1": 85, "speed_km_per_s": 8.9, "lifetime_ps": 47, "percent_of_heat": 3.6}, {"branch": 1, "at": "q = (1/11, 0, 0)", "equivalent_wavevectors": 4, "frequency_cm-1": 34, "speed_km_per_s": 4.9, "lifetime_ps": 220, "percent_of_heat": 3.1}, {"branch": 3, "at": "q = (0, 0, 1/17)", "equivalent_wavevectors": 2, "frequency_cm-1": 65, "speed_km_per_s": 9.5, "lifetime_ps": 120, "percent_of_heat": 3.1}, {"branch": 3, "at": "q = (1/11, 0, 0)", "equivalent_wavevectors": 4, "frequency_cm-1": 50, "speed_km_per_s": 7.3, "lifetime_ps": 74, "percent_of_heat": 2.2}, {"branch": 1, "at": "q = (1/11, 1/11, 1/17)", "equivalent_wavevectors": 8, "frequency_cm-1": 46, "speed_km_per_s": 4.3, "lifetime_ps": 110, "percent_of_heat": 1.8}, {"branch": 1, "at": "q = (0, 0, 1/17)", "equivalent_wavevectors": 2, "frequency_cm-1": 34, "speed_km_per_s": 5.0, "lifetime_ps": 210, "percent_of_heat": 1.4}, {"branch": 2, "at": "q = (0, 0, 1/17)", "equivalent_wavevectors": 2, "frequency_cm-1": 34, "speed_km_per_s": 5.0, "lifetime_ps": 210, "percent_of_heat": 1.4}, {"branch": 1, "at": "q = (1/11, 1/11, 0)", "equivalent_wavevectors": 4, "frequency_cm-1": 31, "speed_km_per_s": 3.4, "lifetime_ps": 240, "percent_of_heat": 1.4}], "heat_capacity_weighted_anharmonic_linewidth_percent_of_frequency": 0.86, "cubic_forces_at_classical_thermal_displacements_percent_of_harmonic": 11, "four_phonon_percent_of_heat_carrying_phonons_scattering": 3, "tunnelling_percent_of_conductivity": 1}, "measured": ["Measured on GeO2 (P42/mnm): thermal conductivity 52.9 W/(m K) (film, 1100 nm, along c, 300 K, time-domain thermoreflectance)."], "structure": {"cell": {"a": 4.411, "c": 2.87}, "sites": [["Ge", "2a", 0, 0, 0], ["O", "4f", 0.306, 0.306, 0]], "relaxed_in": "r²SCAN", "starting_structure": "a measured one from the Crystallography Open Database"}, "ground_state": {"method": "r²SCAN", "program": "dft", "energy_above_hull_meV_per_atom": 0, "magnetic_order": "none"}, "notes_on_the_results": {"notes": ["The conductivity would be 3% higher without four-phonon scattering, and 1% higher in the relaxation-time approximation.", "Our own correction for the longest sound waves, which phono3py's mesh samples poorly, gives 10% of the conductivity.", "A separate calculation of its harmonic spectrum, by frozen waves, found no imaginary mode at its own wavevectors."]}, "run_times": {"this_property": ["Drawing of randomly displaced supercells: 1 s on 4 vCPUs (Intel Xeon).", "r²SCAN single point, 112 runs: from 3 s (18 atoms, 18 k-points) to 19 s (30 atoms, 3×3×3 k-mesh) on 4 vCPUs, summing to 14 min.", "r²SCAN DFPT permittivity and Born charges with their ground state (6 atoms, 250 k-points, 360-point k-mesh for the field's response in a reduced basis): 2.4 min on 4 vCPUs (Intel Xeon).", "phono3py and FourPhonon, phonon Boltzmann transport with three-phonon scattering and randomly sampled four-phonon processes, after a fit of force constants to given forces (6 atoms, 2,057 three-phonon q-points): 4.5 min on 16 vCPUs (AMD EPYC).", "Together these used 2.3 vCPU-hours."]}}